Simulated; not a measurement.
{"defect": "Zn in place of Ga", "passivant": "H", "place": "3.5 Å into the Al₀.₂₅Ga₀.₇₅N from interface 1, the metal face, (0001), of Al₀.₂₅Ga₀.₇₅N under Si₃N₄", "stack": "Si₃N₄ on the polar faces of Al₀.₂₅Ga₀.₇₅N", "series": ["H beside an impurity on one Ga site of Al₀.₂₅Ga₀.₇₅N (at Ga120) in a stack of Si₃N₄ on the polar faces of Al₀.₂₅Ga₀.₇₅N, by the impurity"], "model": "The clean cell has 292 atoms and is 11.5 × 11.5 Å in the plane. It repeats 12 Å of Al₀.₂₅Ga₀.₇₅N and 11 Å of amorphous Si₃N₄, with no vacuum. In the plane the Al₀.₂₅Ga₀.₇₅N has r²SCAN's lattice constant of GaN (a = 3.184 Å). About a quarter of each plane's cations are Al, at random, but its band edges are an ordered alloy's. The film is one small network of about 3.0 g/cm³, which stands in for the glass. 10% of its atoms are H, which its band edges and permittivity leave out. Interface 1 has ten Ga–N and three Al–N bonds to the film. Interface 2 has seven N–Si bonds to the film, with three threefold N atoms left unbonded to it. Both faces' bonding was chosen by counting electrons, to fill every bond and to offset the crystal's polarisation. In r²SCAN the highest filled level, which lies mostly on N in the film, is 0.5 eV over the channel's valence edge. The cell has one twofold N atom, five fourfold N atoms and one fivefold Si atom. The cell has the bonds of a model of Si₃N₄ on the polar faces of GaN. That is one of 48 networks that were annealed by switching bonds under a model of springs, with 21 H atoms on chosen sorts of site. The learned potential PET-MAD relaxed the lowest, and r²SCAN chose among eight for a low energy, a clean gap, a small field in the channel and a usual density. The cell was aged until 47 anneals and pushes with PET-MAD proposed nothing that r²SCAN put 0.01 eV lower. r²SCAN then relaxed its atoms and its period. A real interface has many local structures, and this is only one.", "method": "Plane-wave PAW DFT in our DFT code, with waves that fade out about a cutoff of 510 eV and end at 561, the one k-point (¼, ¼, ¼) and 0.01 eV of Gaussian smearing. The meta-GGA r²SCAN and the screened hybrid HSE06 each relaxed all the atoms, at a fixed lattice. The learned potential PET-MAD, which knows no charge, relaxed 52 starts of the bare defect and 144 with the passivant, and proposed their forms. Rough neutral single points, and then the relaxed states' orbitals, suggested which charges could be stable with the Fermi level between about 0.0 and 4.0 eV on HSE06's scale below. No charge past ±4 was tried, nor past ±2 in a cell that differs from the clean one only by an O atom or an added H. r²SCAN relaxed the likeliest forms, and any that were built by rule, with the charge +1, 0 or −1 when bare and 0 with the passivant. In each charge that the bare defect or the passivated one held, it also relaxed any new form among the lowest two that another learned potential found from those forms and 32 or more distortions. For the bare and the passivated defect that search had two rounds, whose starts and forms are counted together, repeats included. The second had more and other distortions, and handed up to twice as many forms to r²SCAN. HSE06 relaxed the lowest of them, and further starts. Each charge's lowest state was then solved again with a free spin and a search for lower electronic states. A charge counts only if it stays at the defect, and its periodic images are removed by this study's own solution of Komsa and Pasquarello's model for layered dielectrics. The single points are only of the charges that HSE06 holds. So small a cell can't show a shallow level. A layer's band edges are calculated apart, in the same functional on a k-mesh, and lined up by the potential at its inner atoms. They are the bulk material's, and lack a thin layer's confinement, though a monolayer's are those of the lone sheet. A crystal's have r²SCAN's shift from spin–orbit coupling, which nothing else has, and a glass's lie in the tails of its bands. No energy has vibrations or temperature.", "known_errors": "Against 10 measured activation energies of H₂'s reaction with dangling bonds and of the H's loss, with zero-point terms, HSE06 was 0.35 eV off on average (16% of their size). That missed our marks, but beat predicting no change between like cases. The others' mean misses were: HISS 0.36 eV (17%), r²SCAN 0.39 eV (18%). At the Si and Ge of a channel, its barriers counted from H₂ in the gas were on average 0.33 eV too low (21%), and its energies to free an H atom 0.48 eV too high (18%). Some of the measured barriers count from H₂ dissolved in the oxide, which could move that first error by 0.1 eV (6%) either way. Those are all in Si, SiGe, SiC or SiO₂, and no other material's, passivant's or step's energy was checked. r²SCAN's anharmonic X–H stretches were on average 2.6% from 12 measured ones, some of them on free surfaces. That failed our check, as it did no better between like cases than predicting no change. Against 10 measured levels of dangling bonds at Si and SiC under SiO₂, HSE06 was 0.58 eV off on average (28% of the gap). That failed our check, as it did no better between like cases than predicting no change. On Si its +1/0 levels were on average 0.31 eV too low (28%), and its 0/−1 levels 0.13 eV too high (12%). On SiC those of a C adatom over a second-layer C, which may not be the measured centre, were 2.01 eV too high (62%). On the hollow site, which was tried afterwards, its +1/0 level was 0.43 eV too low (13%), and its 0/−1 level 0.92 eV too high (28%). Against 46 measured levels of main-group defects in bulk crystals, placed in the middle of such stacks' channels, HSE06 gave a value for 43, and was 0.13 eV off on average (7% of the gap). That missed our marks, but beat predicting no change between like cases. Against 24 measured levels of transition metals placed likewise, HSE06 was 0.18 eV off on average (13% of the gap). That passed our check. Against 9 measured levels in insulators, which are less surely assigned, HSE06 gave a value for 7, and was 0.54 eV off on average (8% of the insulator's calculated gap), mostly too low. That missed our marks, but beat predicting no change between like cases. Against 36 measured valence offsets at insulators, HSE06 was 0.73 eV off on average (36% of their size), mostly too low. That missed our marks, but beat predicting no change between like cases. HSE06's isotropic hyperfine couplings were a median of 22% from 9 measured ones. That missed our marks, but beat predicting no change between like cases. This stack's HSE06 barrier for holes from Al₀.₂₅Ga₀.₇₅N into amorphous Si₃N₄, at its (0001) face, is 0.83 eV (19% of the latter layer's calculated gap) under one laboratory's measurement. This stack's HSE06 barrier for electrons from Al₀.₂₅Ga₀.₇₅N into amorphous Si₃N₄, at its (0001) face, is 0.70 eV (94%) over one laboratory's measurement. At the nitride's K centre (a dangling bond on Si with three N behind it), HSE06 had the neutral's spin on that Si, as measured, at 6 of 6 sites, and the measured negative U at 2 of 6 sites (with no value at 1). The mean of its two levels was 1.22 eV too low (27% of the gap). This is no independent check. A 4×4 k-mesh moved r²SCAN's formation energies of seven defects by up to 0.03 eV (about 1%) in a stack on Si that is 12 Å wide, and a Si vacancy's by 0.18 eV (about 5%) in one of 11 Å. The search for forms had one round unless the method says two, and it can miss a lower one, above all in a glass. After one round, a harder search put some charge over 0.1 eV lower in r²SCAN in 18 of 70 random defects, by 0.55 eV on average (19% of those formation energies) and up to 1.3. After two, a third round did so in 8 of 50 others, by 0.47 eV on average (23% of those formation energies) and up to 1.0. A state with fewer than two unpaired electrons had our DFT code's light search for lower electronic states, and its standard one lowered none of 180 such states. In 139 defects, VASP's r²SCAN levels on the same structures differed by 0.02 eV on average (0.8% of the first layer's HSE06 gap). In 73 cases drawn at random, a wider search from another seed found a passivated form over 0.1 eV lower in r²SCAN for 21, by up to 3.44 eV (74% of its binding energy). In 69 cases, VASP's r²SCAN binding energy on the same structures differed by 0.03 eV on average (0.5%).", "notes": ["The lone interstitial: In HSE06's charge +1 it brings the new bonds N5–Al50 and N65–H293. In HSE06's charge −1 it brings the new bonds Al50–H293, Al51–H293 and Al56–H293.", "In HSE06 the valence band of amorphous Si₃N₄ reaches into the gap of Al₀.₂₅Ga₀.₇₅N, to 0.79 eV, so a level or a Fermi level under that lies in that band.", "With the passivant: No other charge was run, as no form had an orbital at the defect that could take one in that range. This cell can't show a shallow level.", "With the passivant: In charge 0 it lies 0.8 Å into the Al₀.₂₅Ga₀.₇₅N from interface 1, the metal face, (0001), of Al₀.₂₅Ga₀.₇₅N under Si₃N₄."], "conventions": "Edges, levels and orbitals count from each functional's own valence edge of Al₀.₂₅Ga₀.₇₅N, where that layer comes nearest to the bare defect, though a lone interstitial inside that layer counts from the edge at its own place. A built-in field makes that edge vary with depth, which moves any energy that changes the charge. A binding energy is what it takes to remove the passivant, and a reaction energy is negative where passivation gives energy off. An energy at an edge or at mid-gap has the Fermi level there in Al₀.₂₅Ga₀.₇₅N, and each defect in its lowest held charge. Atoms keep their numbers in the clean stack, added ones follow those, and z runs across the layers. Each near atom is at its periodic image nearest the defect, so a bond may cross the cell's edge. An IAO charge is an atom's charge in our DFT code's intrinsic atomic orbitals.", "band_edges_eV": {"HSE06": {"Al₀.₂₅Ga₀.₇₅N": {"valence": 0.0, "conduction": 3.72}, "amorphous Si₃N₄": {"valence": 0.79, "conduction": 5.23}}, "HISS": {"Al₀.₂₅Ga₀.₇₅N": {"valence": 0.0, "conduction": 4.6}, "amorphous Si₃N₄": {"valence": 0.71, "conduction": 5.99}}, "TASK": {"Al₀.₂₅Ga₀.₇₅N": {"valence": 0.0, "conduction": 3.68}, "amorphous Si₃N₄": {"valence": 0.88, "conduction": 5.4}}, "r²SCAN": {"Al₀.₂₅Ga₀.₇₅N": {"valence": 0.0, "conduction": 2.9}, "amorphous Si₃N₄": {"valence": 0.84, "conduction": 4.39}}, "G₀W₀ from HSE06, in the bulk crystal, on HSE06's scale, with no like correction to the defect's levels": {"known_error": "G₀W₀'s edges aren't shown to be better than the hybrids'. It has no vertex terms or vibrations, its gap of Si is 1.41 eV, or 26% over the 1.12 measured at room temperature, and a start from r²SCAN made seven crystals' gaps 6 to 15% narrower.", "Al₀.₂₅Ga₀.₇₅N": {"valence": -0.83, "conduction": 3.66}}}, "binding_energy_eV": {"against a free H atom": {"with both in charge 0": {"HSE06": 4.79, "HISS": 4.84}, "at the valence edge": {"HSE06": 4.79, "HISS": 4.84, "r²SCAN": 4.97}, "at mid-gap": {"HSE06": 3.68, "HISS": 3.74, "r²SCAN": 3.52}, "at the conduction edge": {"HSE06": 1.82, "HISS": 1.44, "r²SCAN": 2.07}}, "against interstitial H, as found at one place 5.8 Å into the Al₀.₂₅Ga₀.₇₅N": {"at the valence edge, where HSE06 gives that the charge +1": {"HSE06": 0.76, "r²SCAN": 1.54}, "at mid-gap, where HSE06 gives that the charge +1": {"HSE06": 1.51, "r²SCAN": 1.54}, "at the conduction edge, where HSE06 gives that the charge −1": {"HSE06": 0.58, "r²SCAN": 1.02}}}, "reaction_energy_at_mid-gap_eV": {"exchanging atoms with H₂ molecules": {"HSE06": -1.41, "HISS": -1.48, "r²SCAN": -1.19}}, "effect on the gap of Al₀.₂₅Ga₀.₇₅N": {"bare, it has a deep level in the gap; with the passivant, it is neutral across the gap": ["HSE06", "HISS"], "bare, it has the charge −1 across the gap, as a fixed charge or an ionised acceptor; with the passivant, it is neutral across the gap": ["r²SCAN"]}, "lowest_held_charges_as_the_Fermi_level_rises_through_that_gap": {"bare": {"HSE06": ["0", "−1"], "HISS": ["0", "−1"], "TASK": ["0", "−1"], "r²SCAN": ["−1"]}, "passivated": {"HSE06": ["0"], "HISS": ["0"], "r²SCAN": ["0"]}}, "charge_transition_levels_eV": {"bare": {"0/−1": {"HSE06": 0.75, "HISS": 1.2, "TASK": 0.25}}, "passivated": "No deep level was found."}, "agreement_of_the_functionals": {"spread_of_the_binding_energy_at_mid-gap": "0.22 eV, or 6% of HSE06's binding energy", "all_give_the_reaction_with_the_elements_one_sign": true, "all_give_one_effect_on_the_gap": false}, "bare_at_mid-gap_in_HSE06": [{"charge": "−1", "net_spin_moment_mu_B": 0, "atoms": [{"atom": "Zn293", "bonds_angstrom": {"N105": 2.025, "N97": 2.032, "N104": 2.058, "N135": 2.123}, "bond_angles_degrees": [105.6, 108.1, 109.8, 109.8, 110.0, 113.6], "iao_charge": 1.48}], "new_bonds_angstrom": {"N97–Zn293": 2.03, "N104–Zn293": 2.06, "N105–Zn293": 2.02, "N135–Zn293": 2.12}, "largest_move_of_a_host_atom_angstrom": {"within 5 Å": 0.12, "beyond": 0.06}, "included_correction_for_periodic_images_eV": 0.11}], "passivated_in_HSE06": [{"charge": "0", "net_spin_moment_mu_B": 0, "atoms": [{"atom": "Zn293", "bonds_angstrom": {"N105": 2.01, "N97": 2.017, "N104": 2.052, "N135": 2.192}, "bond_angles_degrees": [106.4, 108.8, 109.2, 109.3, 111.2, 112.0], "iao_charge": 1.48}, {"atom": "H294", "bonds_angstrom": {"N253": 1.022}, "iao_charge": 0.31}], "new_bonds_angstrom": {"N97–Zn293": 2.02, "N104–Zn293": 2.05, "N105–Zn293": 2.01, "N135–Zn293": 2.19, "N253–H294": 1.02}, "largest_move_of_a_host_atom_angstrom": {"within 5 Å": 0.16, "beyond": 0.1}, "included_correction_for_periodic_images_eV": -0.03, "near_atoms_angstrom": {"N135": [0.17, 0.53, -0.14], "Ga149": [-0.28, -1.32, 0.0], "Zn293": [0.18, 0.47, -2.33], "H294": [-0.18, -0.47, 2.33], "N253": [-0.39, -1.42, 2.02], "N104": [-0.3, -1.4, -3.04], "H156": [-1.09, 1.78, 2.86], "N240": [2.67, 0.58, 2.33], "N105": [-1.23, 1.72, -3.03], "N97": [2.01, 0.97, -3.0], "Si211": [0.94, -2.48, 2.65], "Si198": [-2.07, -1.85, 2.53], "N276": [2.49, -2.09, 2.05], "N242": [0.29, 1.38, 4.02], "Al106": [2.37, 2.67, -2.35], "Ga114": [-0.75, 3.46, -2.41], "Si229": [2.01, 1.36, 3.62], "N262": [-1.92, -1.37, 4.21], "N275": [0.7, -2.46, 4.37]}}], "hydrogen's_vibrations_in_r²SCAN": {"charge": "0", "stretches_with_only_that_bond's_atoms_moving_per_cm": [{"bond": "N253–H294", "length_angstrom": 1.024, "with_H": {"harmonic": 3378, "anharmonic_fundamental": 3219}, "with_D": {"harmonic": 2468, "anharmonic_fundamental": 2383}}], "harmonic_modes_of_its_H_with_all_other_atoms_held_per_cm": [917, 1105, 3274], "their_zero_point_energy_eV": {"H": 0.328, "D": 0.232}}, "higher_forms_with_the_passivant": {"charge 0": {"r²SCAN": [{"eV_higher": 0.59, "net_spin_moment_mu_B": 0, "new_bonds_angstrom": {"N97–Zn293": 1.95, "N104–Zn293": 1.95, "N105–Zn293": 1.95, "N135–H294": 1.04}}, {"eV_higher": 0.92, "net_spin_moment_mu_B": 0, "new_bonds_angstrom": {"N97–Zn293": 1.96, "N104–H294": 1.01, "N105–Zn293": 1.97, "N135–Zn293": 1.96, "Zn293–H294": 1.9}}, {"eV_higher": 1.16, "net_spin_moment_mu_B": 0, "new_bonds_angstrom": {"N97–Zn293": 1.94, "N104–Zn293": 2.0, "N105–H294": 1.01, "N135–Zn293": 1.98, "Zn293–H294": 1.83}}, {"eV_higher": 1.52, "net_spin_moment_mu_B": 0, "new_bonds_angstrom": {"N97–H294": 1.03, "N104–Zn293": 1.99, "N105–Zn293": 1.97, "N135–Zn293": 2.03}}, {"eV_higher": 2.09, "net_spin_moment_mu_B": 0, "new_bonds_angstrom": {"N91–H294": 1.04, "N97–Zn293": 2.05, "N104–Zn293": 2.05, "N105–Zn293": 2.04, "N135–Zn293": 2.1}}]}}, "run_times": ["r²SCAN relaxation in our DFT code, 25 runs (292 to 293 atoms): 58 to 549 s each on 16 vCPUs (AMD EPYC, Intel Xeon).", "search of the defect's forms with the learned potential PET-MAD, 6 runs (292 to 293 atoms): 228 to 741 s each on 16 vCPUs (AMD EPYC, Intel Xeon).", "r²SCAN single point with a search for lower states in our DFT code, 4 runs (292 to 293 atoms): 136 to 545 s each on 16 vCPUs (AMD EPYC, Intel Xeon).", "r²SCAN rough single points on the proposed forms in our DFT code, 20 runs (292 to 293 atoms): 68 to 229 s each on 16 vCPUs (AMD EPYC, AMD EPYC 9755, Intel Xeon, Intel Xeon 6975P-C).", "r²SCAN relaxation in our DFT code, 24 runs (292 to 293 atoms): 12 to 39 s each on one H100.", "relaxations with a learned potential, and not DFT, 11 runs (292 to 293 atoms): 7 to 16 s each on one shared H100.", "r²SCAN single point with a search for lower states in our DFT code, 3 runs (292 to 293 atoms): 12 to 14 s each on one H100.", "HSE06 relaxation in our DFT code (292 atoms): 342 s on 16 vCPUs (AMD EPYC).", "HSE06 single point with a search for lower states in our DFT code, 4 runs (292 to 293 atoms): 33 to 58 s each on one H200.", "HSE06 relaxation in our DFT code, 4 runs (292 to 293 atoms): 18 to 56 s each on one H100.", "HSE06 single point with a search for lower states in our DFT code, 3 runs (292 to 293 atoms): 36 to 45 s each on one H100.", "HISS single point with a search for lower states in our DFT code, 3 runs (292 to 293 atoms): 52 to 71 s each on one H100.", "HISS single point with a search for lower states in our DFT code (292 atoms): 59 s on one H200.", "TASK single point with a search for lower states in our DFT code, 2 runs (292 atoms): 13 to 20 s each on one H100.", "TASK single point with a search for lower states in our DFT code (292 atoms): 134 s on 16 vCPUs (AMD EPYC).", "r²SCAN displacements of hydrogen in our DFT code (293 atoms): 795 s on 16 vCPUs (AMD EPYC 9755).", "HSE06 relaxation in our DFT code, 5 runs (293 atoms): 14 to 27 s each on one H200."]}